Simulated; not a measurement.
{"subject": "A step of wet etching: the Ge–Si bond of Ge(SiH₃)₃–SiH₃, attacked in water by H₂O₂ with NH₃, as an oxidant, with 3 further water molecules", "context": "The cluster is a free molecule that stands for one site of SiGe, with no lattice to hold it. The etchant is met in the SC-1 clean. Clusters and etchants are crossed systematically, so this needn't be a workable etch, and one step's rate isn't a film's etch rate.", "cluster_smiles": "[SiH3][Ge:1]([SiH3])([SiH3])[SiH3:2]", "etchant_smiles": "[OH:3][OH:4].N", "numbered_atoms": "1 is the centre, 2 leaves it, and 3 or an atom like it attacks, and parts from 4. Protons on N, O, S and halogens are free to move, so the names are of the starting forms.", "total_charge": 0, "method": {"search": "A learned potential (OrbMol-v2), with a correction for the solvent that we fitted to DFT, searched at random for the complexes, intermediates and saddles, with protons passing directly or by way of the other molecules. It kept only paths on which the named etchant breaks the named bond, though a water may bind the centre too, and which leave the cluster's other bonds whole. So an attack by another of the molecules, on another bond or on a capping group may be faster. Most of that search ran on a quicker network that we taught to copy the potential, which then refined the lowest. A further search sought only a 1,2-shift, in which the oxidant's O binds one end of the bond, and the other end moves on to it as the oxidant splits. All structures are closed shells, so no path by way of radicals, or of the solid's own electrons and holes, was searched.", "structures_and_vibrations": "B3LYP-D4 in PySCF, in a C-PCM continuum of water with SMD's radii (but at least 2 Å for metals), then converged the lowest candidates, followed each saddle downhill to both its ends by relaxations in short steps, and gave the vibrations, by differences of its forces. Its basis is def2-SVP on H to F, and def2-TZVP on heavier atoms without the main groups' f functions, with diffuse functions on N, chalcogens and halogens. Every structure, vibration and energy here is from DFT or beyond. ", "energies": "Final energies are single points by PySCF, in the def2-TZVPD basis with density fitting, in SMD's continuum of water at 25 °C, with SMD18's radii for Br and I and at least 2 Å for each metal. Elements past Kr have def2's scalar-relativistic core potentials, and there is no other relativity, no spin–orbit coupling and no counterpoise correction. The second continuum is C-PCM, with 1.2 times the van der Waals radii (1.32 Å for H, and at least 2.4 Å for metals) and no surface tensions. The values in a vacuum are on the same structures. There most ions with two or more negative charges don't bind their last electrons, which only the basis holds in. CCSD(T) is a composite estimate of its basis limit in a vacuum, with ωB97M-V's solvation energy added: Hartree–Fock in quadruple zeta, MP2's correlation extrapolated from triple and quadruple zeta (both by PySCF), and Psi4's DLPNO-CCSD(T) less its local MP2 in triple zeta, with its normal cut-offs, but for a tight one on pairs and looser ones on triples. The bases are jun-cc-pV(n+d)Z for H, B to F and Al to Cl, cc-pwCVnZ for the d block, and aug-cc-pwCVnZ less its highest diffuse shell for the heavier p block, with core potentials from Cu on. The d block's outer cores and the heavier p block's d shells are correlated, and other cores are frozen. On 14 small reactions of ours, the local approximation was 0.014 eV (0.6% of their mean size) from canonical CCSD(T) on average, and at most 0.04 eV (3%), and bound every complex a little too weakly.", "charges_and_bond_orders": "Charges, Wiberg's bond orders (both in intrinsic atomic orbitals) and frontier levels are ωB97M-V's in SMD. Atoms are numbered by their lines in that point's own structure, and angles are in degrees.", "free_energies": "A free energy adds to each method's energy the zero-point and thermal terms of a rigid rotor and harmonic oscillator, with Grimme's free-rotor entropy for soft modes, at 1 mol/L. Each state is the lowest arrangement that was found for it, with no symmetry number or entropy of conformers, so values are for one bond. Changes of conformer and of hydrogen bonds, the moves of protons away from an intermediate's centre or within the reactants' and products' complexes, and a metal's uptake of water are all taken to be fast.", "barriers_and_rates": "The barrier is the largest rise in free energy along the path, from the separate reactants, their complex, or any intermediate that is reached before that rise's top. B3LYP-D4, with estimated thermal terms, judges which minima off the path are so reached. But where such a minimum seemed deep enough to raise the barrier, and its way in lay within about 30 kJ/mol of that top, ωB97M-V at 25 °C settles it for all methods. Every method's barrier is along the path that is lowest by ωB97M-V, which needn't be its own lowest. Rates are Eyring's, with no tunnelling or recrossing. The continuum is that of pure water at 25 °C at every temperature, which is a rough stand-in for a hot or concentrated bath, and its own entropy is counted in the energy. Bringing molecules together costs a gas's entropy here, so a barrier from the separate reactants probably grows too fast with temperature, by roughly 15 kJ/mol in 100 K, and these rates give no reliable activation energy."}, "known_errors": "These calculations missed their check against measurements, in every method. On 31 measured rates of molecules in water, ωB97M-V's barriers are 13 kJ/mol (17%) off on average, which is over a hundredfold in rate. It orders 49 of 53 clearly different pairs of molecules' rates rightly, but its differences are about as far off as the measured ones are large. Against 19 etch rates of Si, Ge and their compounds, each taken as one site's barrier, it's 27 kJ/mol (30%) off, and orders only 16 of 21 clear pairs rightly, so it doesn't predict selectivities. Its 22 activation energies are 30 kJ/mol (51%) too low on average. No molecule tested an oxidation, fluoride's attack on Si, or any bond of Si or Ge but Si–O, and nothing tested HfO₂, ZrO₂, a low-k film or any III–V compound but AlN. For bonds of Ge, ωB97M-V rightly makes SiGe slower than Si in TMAH, but with a barrier 40 kJ/mol (46%) too high. That of Ge in H₂O₂ is 57 (83%) too high, which wrongly makes it slower than Si there, though it really etches far faster. In our oxidations by peroxides, ωB97M-V is on average 14 kJ/mol (about 12% of the barrier) above CCSD(T) at 100 highest saddles whose O–O is over 1.7 Å, by up to 49, but on average level with it at 292 shorter ones. So a barrier with a long O–O is probably too high, and its choice between two mechanisms with unlike O–O lengths is unreliable. The products' complex is the lowest oxidised form that was found, which may lie further steps beyond the last saddle. In our own tests, three new searches in place of the one, with an earlier and less thorough way of following them up, moved 102 barriers by 4 kJ/mol (6%) on average, 13 of them by over 10, and by at most 26. Converging and vibrating the structures again in a triple-zeta basis on every atom moved 21 smaller cases' barriers by 1.2 kJ/mol (1.4%) on average, and by at most 4. The forces leave out the grid's response. Adding it, on a finer grid, moved 34 structures' free energies by 0.3 kJ/mol on average (0.4% of a typical barrier), and by at most 3.", "separate_reactants": {"about": "The zero of every level is the cluster alone at 1 mol/L, and the etchant together with its waters at 1 mol/L, each in the continuum. That leaves out the coming together of NH₃ and H₂O₂ from a dilute bath, whose free energy is +3 kJ/mol by ωB97M-V at 1 mol/L, from three waters round each.", "cluster": {"centre": "Ge2", "centre's_charge": -0.31, "centre's_neighbours": [{"atoms": "Ge2–Si5", "group": "SiH₃, which leaves", "length_ang": 2.39, "bond_order": 0.98, "charge": 0.46}, {"atoms": "Ge2–Si1", "group": "SiH₃", "length_ang": 2.391, "bond_order": 0.98, "charge": 0.46, "angle_from_the_leaving_atom": 109}, {"atoms": "Ge2–Si3", "group": "SiH₃", "length_ang": 2.39, "bond_order": 0.98, "charge": 0.46, "angle_from_the_leaving_atom": 110}, {"atoms": "Ge2–Si4", "group": "SiH₃", "length_ang": 2.39, "bond_order": 0.98, "charge": 0.46, "angle_from_the_leaving_atom": 110}], "highest_filled_eV": -9.599, "lowest_empty_eV": 0.896}, "etchant_with_its_waters": {"molecules": "H₂O₂ + NH₃ + 3 H₂O", "highest_filled_eV": -10.094}}, "mechanism": "oxidation in several steps", "lowest_path_found": [{"point": "the reactants' complex", "molecules": "GeSi₄H₁₂ + H₂O₂ + NH₃ + 3 H₂O", "free_energy_at_25_C_kJ_per_mol": {"ωB97M-V": 28.7, "PBE0-D3(BJ)": 28.2, "r²SCAN-D4": 29.8, "LC-ωPBE-D3(BJ)": 27.9, "ωB97M-V in C-PCM": 38.7}, "energy_without_thermal_terms_by_ωB97M-V_kJ_per_mol": -27.6, "centre": "Ge2", "centre's_charge": -0.31, "centre's_neighbours": [{"atoms": "Ge2–Si5", "group": "SiH₃, which leaves", "length_ang": 2.393, "bond_order": 0.98, "charge": 0.46}, {"atoms": "Ge2–Si1", "group": "SiH₃", "length_ang": 2.393, "bond_order": 0.98, "charge": 0.46, "angle_from_the_leaving_atom": 108}, {"atoms": "Ge2–Si3", "group": "SiH₃", "length_ang": 2.39, "bond_order": 0.98, "charge": 0.45, "angle_from_the_leaving_atom": 112}, {"atoms": "Ge2–Si4", "group": "SiH₃", "length_ang": 2.391, "bond_order": 0.99, "charge": 0.45, "angle_from_the_leaving_atom": 111}]}, {"point": "saddle 1", "what": "Between the two ends of its descents, Si5–O7 forms.", "unstable_mode_per_cm": "61i", "that_mode_mostly_changes": ["Si5–O7"], "free_energy_at_25_C_kJ_per_mol": {"ωB97M-V": 61.0, "PBE0-D3(BJ)": 59.4, "r²SCAN-D4": 57.4, "LC-ωPBE-D3(BJ)": 60.9, "ωB97M-V in C-PCM": 67.3}, "energy_without_thermal_terms_by_ωB97M-V_kJ_per_mol": -2.9, "centre": "Ge2", "centre's_charge": -0.29, "centre's_neighbours": [{"atoms": "Ge2–Si5", "group": "SiH₃(O), which leaves", "length_ang": 2.389, "bond_order": 0.96, "charge": 0.51}, {"atoms": "Ge2–Si1", "group": "SiH₃", "length_ang": 2.388, "bond_order": 0.99, "charge": 0.46, "angle_from_the_leaving_atom": 117}, {"atoms": "Ge2–Si3", "group": "SiH₃", "length_ang": 2.396, "bond_order": 0.98, "charge": 0.43, "angle_from_the_leaving_atom": 109}, {"atoms": "Ge2–Si4", "group": "SiH₃", "length_ang": 2.391, "bond_order": 0.99, "charge": 0.45, "angle_from_the_leaving_atom": 109}], "other_changing_bonds": [{"atoms": "Si5–O7", "length_ang": 2.425, "bond_order": 0.14}]}, {"point": "intermediate 1", "what": "an intermediate with the bond whole", "molecules": "GeSi₄H₁₃O₂⁻ + NH₄⁺ + 3 H₂O", "free_energy_at_25_C_kJ_per_mol": {"ωB97M-V": 51.0, "PBE0-D3(BJ)": 53.4, "r²SCAN-D4": 48.5, "LC-ωPBE-D3(BJ)": 55.8, "ωB97M-V in C-PCM": 58.3}, "energy_without_thermal_terms_by_ωB97M-V_kJ_per_mol": -18.1, "centre": "Ge2", "centre's_charge": -0.31, "centre's_neighbours": [{"atoms": "Ge2–Si5", "group": "SiH₃(O), which leaves", "length_ang": 2.409, "bond_order": 0.92, "charge": 0.58}, {"atoms": "Ge2–Si1", "group": "SiH₃", "length_ang": 2.389, "bond_order": 0.98, "charge": 0.44, "angle_from_the_leaving_atom": 120}, {"atoms": "Ge2–Si3", "group": "SiH₃", "length_ang": 2.392, "bond_order": 0.98, "charge": 0.43, "angle_from_the_leaving_atom": 110}, {"atoms": "Ge2–Si4", "group": "SiH₃", "length_ang": 2.393, "bond_order": 0.99, "charge": 0.43, "angle_from_the_leaving_atom": 108}]}, {"point": "saddle 2", "what": "Between the two ends of its descents, Ge2–Si5 breaks.", "unstable_mode_per_cm": "35i", "that_mode_mostly_changes": ["Ge2–Si5"], "free_energy_at_25_C_kJ_per_mol": {"ωB97M-V": 59.7, "PBE0-D3(BJ)": 63.7, "r²SCAN-D4": 53.3, "LC-ωPBE-D3(BJ)": 88.0, "ωB97M-V in C-PCM": 65.0}, "energy_without_thermal_terms_by_ωB97M-V_kJ_per_mol": -5.1, "centre": "Ge2", "centre's_charge": -0.52, "centre's_neighbours": [{"atoms": "Ge2–Si5", "group": "SiH₃(O), which leaves", "length_ang": 3.154, "bond_order": 0.19, "charge": 0.92}, {"atoms": "Ge2–Si1", "group": "SiH₃", "length_ang": 2.414, "bond_order": 1.01, "charge": 0.36, "angle_from_the_leaving_atom": 109}, {"atoms": "Ge2–Si3", "group": "SiH₃", "length_ang": 2.412, "bond_order": 1.01, "charge": 0.36, "angle_from_the_leaving_atom": 123}, {"atoms": "Ge2–Si4", "group": "SiH₃", "length_ang": 2.414, "bond_order": 1.01, "charge": 0.36, "angle_from_the_leaving_atom": 129}], "other_imaginary_modes_counted_as_real_per_cm": ["26i"]}, {"point": "intermediate 2", "what": "an intermediate with the bond broken and nothing in its place", "molecules": "GeSi₃H₉⁻ + SiH₄O₂ + NH₄⁺ + 3 H₂O", "free_energy_at_25_C_kJ_per_mol": {"ωB97M-V": 34.9, "PBE0-D3(BJ)": 41.3, "r²SCAN-D4": 36.4, "LC-ωPBE-D3(BJ)": 59.5, "ωB97M-V in C-PCM": 40.3}, "energy_without_thermal_terms_by_ωB97M-V_kJ_per_mol": -32.2, "centre": "Ge2", "centre's_charge": -0.62, "centre's_neighbours": [{"atoms": "Ge2–Si5", "group": "SiH₃(O), which leaves", "length_ang": 4.438, "bond_order": 0, "charge": 1.01}, {"atoms": "Ge2–Si1", "group": "SiH₃", "length_ang": 2.413, "bond_order": 1.02, "charge": 0.37, "angle_from_the_leaving_atom": 90}, {"atoms": "Ge2–Si3", "group": "SiH₃", "length_ang": 2.414, "bond_order": 1.02, "charge": 0.37, "angle_from_the_leaving_atom": 169}, {"atoms": "Ge2–Si4", "group": "SiH₃", "length_ang": 2.414, "bond_order": 1.02, "charge": 0.36, "angle_from_the_leaving_atom": 74}]}, {"point": "saddle 3", "what": "Between the two ends of its descents, Ge2–O6 forms and O6–O7 breaks.", "unstable_mode_per_cm": "336i", "that_mode_mostly_changes": ["O6–O7", "Ge2–O6"], "free_energy_at_25_C_kJ_per_mol": {"ωB97M-V": 63.9, "PBE0-D3(BJ)": 67.1, "r²SCAN-D4": 40.2, "LC-ωPBE-D3(BJ)": 103.0, "ωB97M-V in C-PCM": 70.2}, "energy_without_thermal_terms_by_ωB97M-V_kJ_per_mol": 2.7, "centre": "Ge2", "centre's_charge": -0.57, "centre's_neighbours": [{"atoms": "Ge2–Si5", "group": "SiH₃(O), which leaves", "length_ang": 5.271, "bond_order": 0, "charge": 1.02}, {"atoms": "Ge2–Si1", "group": "SiH₃", "length_ang": 2.416, "bond_order": 1.02, "charge": 0.36, "angle_from_the_leaving_atom": 121}, {"atoms": "Ge2–Si3", "group": "SiH₃", "length_ang": 2.417, "bond_order": 1.02, "charge": 0.34, "angle_from_the_leaving_atom": 116}, {"atoms": "Ge2–Si4", "group": "SiH₃", "length_ang": 2.417, "bond_order": 1.01, "charge": 0.36, "angle_from_the_leaving_atom": 127}, {"atoms": "Ge2–O6", "group": "OH(O)", "length_ang": 2.894, "bond_order": 0.09, "charge": -0.39, "hydrogen_bonds_accepted": 1, "angle_from_the_leaving_atom": 14}], "other_changing_bonds": [{"atoms": "O6–O7", "length_ang": 1.578, "bond_order": 0.89}]}, {"point": "the products' complex", "molecules": "GeSi₃H₁₀O + SiH₃O⁻ + NH₄⁺ + 3 H₂O", "free_energy_at_25_C_kJ_per_mol": {"ωB97M-V": -369.5, "PBE0-D3(BJ)": -356.6, "r²SCAN-D4": -371.1, "LC-ωPBE-D3(BJ)": -364.6, "ωB97M-V in C-PCM": -360.7}, "energy_without_thermal_terms_by_ωB97M-V_kJ_per_mol": -441.1, "centre": "Ge2", "centre's_charge": 0.32, "centre's_neighbours": [{"atoms": "Ge2–Si5", "group": "SiH₃(O), which leaves", "length_ang": 4.685, "bond_order": 0, "charge": 1.0}, {"atoms": "Ge2–Si1", "group": "SiH₃", "length_ang": 2.406, "bond_order": 0.96, "charge": 0.41}, {"atoms": "Ge2–Si3", "group": "SiH₃", "length_ang": 2.402, "bond_order": 0.97, "charge": 0.41}, {"atoms": "Ge2–Si4", "group": "SiH₃", "length_ang": 2.399, "bond_order": 0.97, "charge": 0.43}, {"atoms": "Ge2–O6", "group": "OH", "length_ang": 1.839, "bond_order": 0.74, "charge": -0.86, "hydrogen_bonds_accepted": 1}]}], "barrier": {"at_25_C_kJ_per_mol": {"ωB97M-V": 63.9, "PBE0-D3(BJ)": 67.1, "r²SCAN-D4": 57.4, "LC-ωPBE-D3(BJ)": 103.0, "ωB97M-V in C-PCM": 70.2}, "range_over_the_methods_kJ_per_mol": 45.6, "that_range_as_percent_of_ωB97M-V's_barrier": 71, "by_ωB97M-V_it_runs": "from the separate reactants to saddle 3", "its_parts_by_ωB97M-V_kJ_per_mol": {"energy_in_a_vacuum": 57.0, "the_continuum": -54.3, "zero_point_energy": 7.1, "thermal_enthalpy": 0.5, "minus_T_times_entropy": 53.5}, "the_same_rise_by_the_structures'_B3LYP-D4_kJ_per_mol": 68.1}, "rates": [{"celsius": 25, "barrier_by_ωB97M-V_kJ_per_mol": 63.9, "log10_of_the_rate_per_second_with_1_mol_per_L_of_etchant_with_its_parts_together": {"ωB97M-V": 1.6, "PBE0-D3(BJ)": 1.0, "r²SCAN-D4": 2.7, "LC-ωPBE-D3(BJ)": -5.3, "ωB97M-V in C-PCM": 0.5}}, {"celsius": 80, "barrier_by_ωB97M-V_kJ_per_mol": 73.8, "log10_of_the_rate_per_second_with_1_mol_per_L_of_etchant_with_its_parts_together": {"ωB97M-V": 2.0, "PBE0-D3(BJ)": 1.5, "r²SCAN-D4": 2.8, "LC-ωPBE-D3(BJ)": -3.8, "ωB97M-V in C-PCM": 1.0}}], "another_path": {"mechanism": "oxidation in several steps", "points": ["the reactants' complex", "saddle 1", "intermediate 1", {"point": "saddle 4", "what": "Between the two ends of its descents, Ge2–O7 forms, Ge2–Si5 breaks, O6–O7 breaks and H28 moves from N8 to O6.", "unstable_mode_per_cm": "142i", "that_mode_mostly_changes": ["Ge2–Si5", "Si5–O7"], "free_energy_at_25_C_kJ_per_mol": {"ωB97M-V": 66.1, "PBE0-D3(BJ)": 63.7, "r²SCAN-D4": 45.7, "LC-ωPBE-D3(BJ)": 83.5, "ωB97M-V in C-PCM": 74.7}, "energy_without_thermal_terms_by_ωB97M-V_kJ_per_mol": -2.5, "centre": "Ge2", "centre's_charge": -0.38, "centre's_neighbours": [{"atoms": "Ge2–Si5", "group": "SiH₃(O), which leaves", "length_ang": 2.575, "bond_order": 0.62, "charge": 0.73}, {"atoms": "Ge2–Si1", "group": "SiH₃", "length_ang": 2.398, "bond_order": 0.99, "charge": 0.41, "angle_from_the_leaving_atom": 103}, {"atoms": "Ge2–Si3", "group": "SiH₃", "length_ang": 2.395, "bond_order": 0.99, "charge": 0.41, "angle_from_the_leaving_atom": 126}, {"atoms": "Ge2–Si4", "group": "SiH₃", "length_ang": 2.397, "bond_order": 1.0, "charge": 0.4, "angle_from_the_leaving_atom": 113}, {"atoms": "Ge2–O7", "group": "O(O)(Si)", "length_ang": 2.794, "bond_order": 0.09, "charge": -0.55, "hydrogen_bonds_accepted": 1, "angle_from_the_leaving_atom": 39}], "other_changing_bonds": [{"atoms": "Si5–O7", "length_ang": 1.783, "bond_order": 0.52}, {"atoms": "O6–O7", "length_ang": 1.517, "bond_order": 0.92}, {"atoms": "O6–H28", "length_ang": 1.763, "bond_order": 0.09}], "other_imaginary_modes_counted_as_real_per_cm": ["21i"]}, "the products' complex"], "barrier_at_25_C_kJ_per_mol": {"ωB97M-V": 66.1, "PBE0-D3(BJ)": 63.7, "r²SCAN-D4": 57.4, "LC-ωPBE-D3(BJ)": 83.5, "ωB97M-V in C-PCM": 74.7}}, "net_reaction": {"about": "That bond's reaction with the neutral reagent, between separate molecules in the continuum with no explicit water, each at 1 mol/L but for water, which is pure. The path's own products may differ from these, as by taking up water. Against eight measured equilibria, ωB97M-V's net reactions are 28 kJ/mol (109%) too favourable for the four in which HF replaces a borate's OH, and 6 (47%) off on average for the rest.", "smiles": "OO + [SiH3][Ge]([SiH3])([SiH3])[SiH3] >> O + [SiH3][O][Ge]([SiH3])([SiH3])[SiH3]", "free_energy_at_25_C_kJ_per_mol": {"ωB97M-V": -399.5, "PBE0-D3(BJ)": -378.0, "r²SCAN-D4": -389.4, "LC-ωPBE-D3(BJ)": -391.3, "CCSD(T)": -404.0, "ωB97M-V in C-PCM": -398.9}, "energy_without_thermal_terms_by_ωB97M-V_kJ_per_mol": -412.7}, "starts_in_the_search": 15598, "series": ["Ge–SiH₃, with H or SiH₃ on the centre, in which what changes is the number of SiH₃ groups on the centre", "Ge–SiH₃, with OH or SiH₃ on the centre, in which what changes is the number of SiH₃ groups on the centre", "Ge–SiH₃, with F or SiH₃ on the centre, in which what changes is the number of SiH₃ groups on the centre", "Ge–SiH₃, with SiH₃ or OSiH₃ on the centre, in which what changes is the number of OSiH₃ groups on the centre", "Ge(SiH₃)₃–SiH₃ with each etchant"], "structures_ang": {"the separate cluster": ["Si 1.268 1.819 0.888", "Ge 0.002 -0.004 -0.002", "Si 0.537 -2.006 1.189", "Si -2.330 0.462 0.237", "Si 0.527 -0.278 -2.317", "H 2.724 1.554 0.752", "H 0.945 3.075 0.163", "H 0.954 2.010 2.329", "H 1.985 -2.316 1.057", "H 0.217 -1.847 2.632", "H -0.244 -3.152 0.654", "H -2.687 1.705 -0.496", "H -3.142 -0.658 -0.306", "H -2.676 0.644 1.672", "H -0.240 -1.415 -2.892", "H 1.978 -0.551 -2.487", "H 0.184 0.956 -3.072"], "the reactants' complex": ["Si -1.508 -1.760 3.702", "Ge -0.491 -0.440 1.984", "Si -1.767 -0.744 -0.014", "Si 1.754 -1.209 1.692", "Si -0.511 1.840 2.708", "O 1.564 0.322 -3.634", "O 1.913 -0.033 -2.280", "N 0.906 -2.481 -2.107", "O -0.872 1.479 -3.486", "O 1.634 2.186 -0.722", "O -0.970 2.831 -1.105", "H -2.912 -1.328 3.933", "H -0.757 -1.617 4.977", "H -1.517 -3.197 3.319", "H -1.069 -0.202 -1.201", "H -2.002 -2.197 -0.227", "H -3.084 -0.070 0.123", "H 1.754 -2.589 1.140", "H 2.499 -0.326 0.759", "H 2.463 -1.223 2.999", "H -1.855 2.437 2.492", "H 0.496 2.650 1.977", "H -0.197 1.903 4.160", "H 0.667 0.750 -3.539", "H 1.511 -0.980 -2.174", "H 0.887 -2.871 -1.161", "H 1.461 -3.124 -2.676", "H -0.052 -2.525 -2.463", "H -1.533 0.772 -3.419", "H -0.970 1.992 -2.643", "H 1.884 1.967 0.187", "H 1.729 1.341 -1.228", "H -0.021 2.652 -0.881", "H -1.033 3.794 -1.193"], "saddle 1": ["Si 2.995 -0.193 -1.131", "Ge 1.759 -0.954 0.765", "Si 3.326 -1.982 2.257", "Si 0.274 -2.695 0.071", "Si 0.517 0.686 1.981", "O 0.941 2.465 -0.693", "O -0.069 1.534 -0.215", "N -0.917 0.320 -2.408", "O -4.042 0.934 0.379", "O -3.376 -0.851 -1.576", "O -2.216 2.925 0.178", "H 3.946 -1.268 -1.528", "H 3.795 1.018 -0.814", "H 2.127 0.089 -2.303", "H 4.281 -0.976 2.799", "H 4.121 -3.040 1.575", "H 2.624 -2.608 3.410", "H 0.992 -3.731 -0.719", "H -0.330 -3.358 1.258", "H -0.831 -2.160 -0.765", "H 1.070 2.068 1.964", "H -0.958 0.555 1.907", "H 0.799 0.269 3.407", "H 1.389 2.729 0.132", "H -0.256 -0.384 -2.750", "H -1.824 -0.141 -2.171", "H -1.068 1.014 -3.145", "H -0.524 0.803 -1.519", "H -4.919 1.322 0.241", "H -3.407 1.698 0.327", "H -3.643 -0.230 -0.850", "H -3.124 -1.671 -1.124", "H -1.347 2.409 0.048", "H -2.107 3.403 1.014"], "intermediate 1": ["Si 2.387 -0.523 -1.271", "Ge 1.591 -1.326 0.833", "Si 3.506 -2.020 2.089", "Si 0.380 -3.338 0.376", "Si 0.193 0.089 2.192", "O 0.565 1.831 -0.103", "O -0.456 1.057 0.573", "N -1.721 -0.299 -1.434", "O -3.211 2.079 -1.908", "O -0.510 2.688 -2.581", "O -2.606 2.675 0.671", "H 1.279 -0.186 -2.203", "H 3.203 -1.583 -1.930", "H 3.263 0.669 -1.121", "H 3.106 -2.804 3.289", "H 4.290 -0.845 2.561", "H 4.422 -2.872 1.281", "H -0.815 -3.058 -0.468", "H 1.208 -4.347 -0.340", "H -0.100 -3.963 1.639", "H 0.759 1.403 2.629", "H -1.279 -0.190 2.255", "H 0.546 -0.676 3.487", "H 0.722 2.572 0.511", "H -2.191 -1.147 -1.101", "H -2.420 0.394 -1.767", "H -1.088 -0.547 -2.200", "H -1.175 0.151 -0.645", "H -3.152 2.360 -0.958", "H -4.075 2.375 -2.232", "H -1.473 2.557 -2.467", "H -0.129 2.407 -1.722", "H -1.813 2.072 0.709", "H -3.207 2.344 1.355"], "saddle 2": ["Si -2.082 0.610 -3.765", "Ge -0.857 0.601 -1.684", "Si -0.732 2.998 -1.442", "Si -2.771 0.299 -0.245", "Si 1.696 -1.230 -1.976", "O 2.047 -2.099 0.510", "O 1.226 -1.180 -0.319", "N -0.482 -0.346 3.251", "O -0.014 -2.877 2.160", "O 3.552 -0.212 1.683", "O 1.117 1.028 1.383", "H -3.267 1.521 -3.860", "H -1.212 0.989 -4.923", "H -2.610 -0.747 -4.107", "H 0.158 3.628 -2.466", "H -2.008 3.780 -1.501", "H -0.119 3.375 -0.124", "H -3.237 -1.123 -0.226", "H -2.457 0.621 1.182", "H -3.999 1.100 -0.555", "H 2.173 0.058 -2.525", "H 0.725 -1.902 -2.866", "H 2.891 -2.117 -1.907", "H 2.655 -1.453 0.978", "H 0.853 1.896 1.038", "H -1.473 -0.087 3.206", "H -0.150 -0.254 4.216", "H -0.357 -1.336 2.921", "H 0.777 -2.679 1.603", "H 0.273 -3.569 2.775", "H 2.810 0.432 1.725", "H 3.787 -0.395 2.606", "H 1.016 0.396 0.634", "H 0.071 0.279 2.620"], "intermediate 2": ["Si -0.625 -3.187 1.682", "Ge 0.763 -1.764 0.314", "Si 2.025 -3.573 -0.667", "Si 2.362 -1.315 2.065", "Si -0.778 1.816 2.437", "O -2.082 2.143 0.269", "O -0.743 2.301 0.811", "N 1.120 1.455 -1.208", "O -1.872 -0.037 -1.146", "O -1.949 3.724 -2.058", "O -0.862 1.512 -3.231", "H -1.431 -2.404 2.671", "H -1.632 -3.938 0.870", "H 0.070 -4.236 2.497", "H 1.229 -4.325 -1.688", "H 2.547 -4.625 0.263", "H 3.230 -3.082 -1.407", "H 3.518 -0.498 1.577", "H 1.770 -0.514 3.182", "H 2.986 -2.503 2.732", "H 0.619 2.046 2.859", "H -1.168 0.394 2.529", "H -1.731 2.670 3.180", "H -1.551 0.340 -1.997", "H -0.888 1.466 -4.199", "H 2.067 1.833 -1.315", "H 0.589 1.507 -2.102", "H 0.592 1.971 -0.483", "H -1.107 -0.548 -0.790", "H -2.006 1.270 -0.253", "H -2.836 4.009 -2.326", "H -2.077 3.276 -1.192", "H -1.307 2.359 -2.974", "H 1.157 0.462 -0.901"], "saddle 3": ["Si 0.670 2.845 -2.461", "Ge 1.071 1.740 -0.350", "Si 2.334 -0.080 -1.317", "Si 3.006 3.045 0.277", "Si -2.940 0.332 2.767", "O -1.110 0.360 0.960", "O -2.180 -0.607 1.600", "N -1.581 -0.701 -1.616", "O 0.916 -0.996 2.130", "O -0.644 -3.307 -1.188", "O -0.873 -3.022 1.531", "H 0.067 4.204 -2.289", "H 1.841 3.058 -3.371", "H -0.323 2.084 -3.286", "H 3.523 0.258 -2.163", "H 1.483 -0.958 -2.179", "H 2.872 -0.996 -0.257", "H 3.731 2.438 1.437", "H 4.060 3.259 -0.766", "H 2.633 4.421 0.734", "H -3.966 -0.574 3.338", "H -1.973 0.756 3.806", "H -3.571 1.517 2.145", "H -0.277 -0.052 1.345", "H -2.594 -0.685 -1.778", "H -1.111 -0.228 -2.394", "H -1.250 -1.696 -1.547", "H -1.362 -0.213 -0.720", "H 0.489 -1.871 2.001", "H -1.211 -3.710 2.124", "H -1.224 -4.012 -1.513", "H -0.737 -3.327 -0.205", "H 1.722 -1.024 1.591", "H -1.491 -2.259 1.617"], "the products' complex": ["Si 0.433 2.311 -2.039", "Ge 1.604 0.436 -1.089", "Si 1.182 -1.586 -2.315", "Si 3.950 0.889 -0.871", "Si -0.538 -3.221 0.909", "O 1.041 0.209 0.647", "O -0.801 -1.629 0.833", "N -2.142 -0.311 2.718", "O -2.656 1.854 0.882", "O -2.429 -0.339 -0.806", "O -0.072 2.408 1.715", "H -1.027 2.048 -2.111", "H 0.947 2.540 -3.415", "H 0.664 3.537 -1.233", "H 1.669 -2.763 -1.553", "H 1.915 -1.508 -3.606", "H -0.266 -1.751 -2.598", "H 4.159 2.057 0.026", "H 4.653 -0.287 -0.295", "H 4.531 1.196 -2.203", "H -1.307 -3.860 2.023", "H 0.900 -3.554 1.145", "H -0.938 -3.932 -0.343", "H 0.343 -0.518 0.718", "H -1.584 -0.904 2.013", "H -2.481 0.535 2.213", "H -2.936 -0.842 3.086", "H -1.541 -0.026 3.498", "H -2.556 1.165 0.184", "H -1.739 2.154 1.083", "H -1.979 -0.203 -1.653", "H -1.791 -0.878 -0.250", "H 0.406 3.167 1.348", "H 0.385 1.605 1.339"], "saddle 4": ["Si 0.564 1.471 -3.984", "Ge -0.222 0.513 -1.930", "Si -1.489 -1.400 -2.613", "Si -1.853 2.095 -1.168", "Si 1.899 0.470 -0.471", "O 1.719 -1.748 1.181", "O 0.983 -0.937 0.132", "N 1.588 -0.024 3.394", "O -0.673 1.513 2.719", "O -0.414 -3.339 1.837", "O -1.431 -0.778 1.404", "H 1.375 0.491 -4.762", "H 1.444 2.648 -3.730", "H -0.529 1.938 -4.884", "H -2.239 -1.978 -1.461", "H -0.595 -2.476 -3.130", "H -2.492 -1.129 -3.684", "H -1.214 3.147 -0.324", "H -2.897 1.445 -0.324", "H -2.572 2.806 -2.265", "H 2.758 0.483 0.775", "H 2.843 0.031 -1.543", "H 1.844 1.983 -0.607", "H 1.010 -2.411 1.400", "H 0.796 0.630 3.181", "H 1.392 -0.529 4.264", "H 2.457 0.509 3.505", "H 1.692 -0.703 2.601", "H -0.484 2.196 2.057", "H -1.078 0.767 2.212", "H -0.989 -2.543 1.830", "H -0.395 -3.633 2.761", "H -2.179 -0.736 0.789", "H -0.621 -0.770 0.836"]}, "run_times": ["search by a learned potential (OrbMol-v2) plus a model of solvation, 3 runs (34 atoms): 464 to 764 s each on 32 vCPUs (AMD EPYC).", "convergence of saddles, with the descents to their ends, by B3LYP-D4 in C-PCM water, in PySCF, 5 runs (34 atoms): 1,434 to 2,439 s each on 16 vCPUs (AMD EPYC, Intel Xeon).", "relaxation of the lowest candidates by B3LYP-D4 in C-PCM water, in PySCF, 4 runs (34 atoms): 549 to 878 s each on 16 vCPUs (AMD EPYC, Intel Xeon).", "vibrations by B3LYP-D4 in C-PCM water, in PySCF, 9 runs (34 atoms): 950 to 1,646 s each on 32 vCPUs (AMD EPYC, Intel Xeon).", "def2-TZVPD single points in PySCF, in four functionals in SMD water, and in ωB97M-V also in C-PCM and a vacuum, 10 runs (34 atoms): 713 to 1,434 s each on 8 vCPUs (AMD EPYC, Intel Xeon).", "search by a learned potential (OrbMol-v2) plus a model of solvation, 4 runs (17 to 18 atoms): 31 to 508 s each on 16 vCPUs (AMD EPYC).", "relaxation of the lowest candidates by B3LYP-D4 in C-PCM water, in PySCF, 2 runs (17 to 18 atoms): 111 to 152 s each on 8 vCPUs (AMD EPYC).", "vibrations by B3LYP-D4 in C-PCM water, in PySCF, 4 runs (17 to 18 atoms): 131 to 336 s each on 16 vCPUs (AMD EPYC, Intel Xeon).", "relaxation of the lowest candidates by B3LYP-D4 in C-PCM water, in PySCF, 7 runs (3 to 17 atoms): 17 to 203 s each on 4 vCPUs (AMD EPYC).", "def2-TZVPD single points in PySCF, in four functionals in SMD water, and in ωB97M-V also in C-PCM and a vacuum, 6 runs (3 to 18 atoms): 18 to 283 s each on 4 vCPUs (AMD EPYC).", "search by a learned potential (OrbMol-v2) plus a model of solvation, 2 runs (3 to 4 atoms): 10 to 60 s each on 4 vCPUs (AMD EPYC).", "vibrations by B3LYP-D4 in C-PCM water, in PySCF, 2 runs (3 to 4 atoms): 7 to 13 s each on 4 vCPUs (AMD EPYC)."]}